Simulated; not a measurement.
{"formula": "TbCoC", "space_group": "P4_2/mmc", "property": "electric field gradients and quadrupole couplings", "method": {"name": "r²SCAN", "program": "our DFT code", "known_error": "In our tests on 74 crystals, none a known magnet or with a U, 83 quadrupole couplings lay typically 10% from the measured ones, but small ones can be far off, and in four salts with nearly degenerate d orbitals Fe's Mössbauer splittings were mostly 1.6 to 3 times too large."}, "notes": ["The gradients are for atoms at rest. Vzz is the tensor's principal value of largest size. A coupling is the size of eQVzz/h, for the isotope's tabulated quadrupole moment Q (Stone, IAEA, INDC(NDS)-0833, 2021).", "The gradients are those of the magnetic state, whose order, uneven filling of the orbitals or slight distortion can give a site a gradient or an asymmetry that the structure's symmetry forbids. Where it makes a site's atoms differ, the largest is given. An NQR line leaves out the hyperfine field of that order, which would split it.", "In our tests on five metals of lanthanides with 4f in the core, each relaxed in both codes, our DFT code's and VASP's gradients at atoms other than the lanthanide and Pt differed by up to a quarter, and small ones and their asymmetries by more.", "Any hyperfine field from the 4f moments of Tb is left out.", "The remaining notes are on the crystal's structure and ground state.", "Tb is calculated as trivalent, with its 4f electrons held in the core, so their moment and levels are left out. Its PAW file is pslibrary's, regenerated with an added f projector that was set by agreement with VASP.", "r²SCAN can give a metal moments that are too large, or that the real one lacks, and can choose the wrong order."], "caution": "Some of these results are doubtful; see the notes after them.", "structure": {"cell": {"a": 3.634, "c": 6.982}, "sites": [["Tb", "2e", 0, 0, 0.25], ["Co", "2b", 0.5, 0.5, 0], ["C", "2c", 0, 0.5, 0]], "relaxed_in": "r²SCAN", "starting_structure": "a calculated one from the Materials Project"}, "values": {"sites": {"Tb": {"Vzz_1e21_V_per_m2": null}, "Co": {"Vzz_1e21_V_per_m2": -12.2, "asymmetry": 0.1, "Vzz_axis": "at right angles to c (towards a neighbouring C)", "isotope": "59Co", "quadrupole_coupling_size_MHz": 124, "highest_NQR_line_MHz": 26.6}, "C": {"Vzz_1e21_V_per_m2": -2.66, "asymmetry": 0.04}}}, "ground_state": {"method": "r²SCAN", "program": "our DFT code", "energy_above_hull_meV_per_atom": 0, "magnetic_order_without_4f_moments": "antiferromagnetic"}, "notes_on_the_results": {"notes": ["In 10²¹ V/m², Vzz comes out as −9.55 (asymmetry 0.04) at Tb. That isn't given as a value, since the 4f electrons are frozen as a round shell, which leaves out their own gradient.", "Among the atoms of Co, Vzz lies along 2 different directions.", "By Löwdin's projections, Co's d orbitals hold 7.64 electrons, and dxy + dx²−y² − (dxz + dyz)/2 − dz² is +0.38, with z along the axis of Vzz. These counts move charge from anions to cations, so they compare only between sites with like neighbours, and to about 0.03 electron. A positive imbalance makes Vzz more positive, but uneven p orbitals, which aren't counted, often outweigh it.", "At C, a coarser mesh of k-points may change the gradient by up to a quarter, or by 0.04 × 10²¹ V/m² where it is small."]}, "run_times": {"this_property": ["Our DFT code, r²SCAN single point with electric field gradients, 2 runs (24 atoms, spin-polarised): 31 s (245 k-points) and 63 s (600 k-points) on 16 vCPUs (AMD EPYC).", "Our DFT code, r²SCAN single point (24 atoms, 245 k-points, spin-polarised): 34 s on 16 vCPUs (AMD EPYC).", "Together these used 34 vCPU-minutes."]}}